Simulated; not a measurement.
{"formula": "Ti2PdAu2", "space_group": "Cmcm", "property": "Bader charges", "method": {"name": "r²SCAN, with Bader's analysis of the density", "program": "our DFT code", "known_error": "In our tests on over 100 crystals, our DFT code's and VASP's mean charges of an element differed by 0.01 e in the median, and by about 0.3 e at most, in perchlorates, where our DFT code's match a calculation with all the electrons."}, "notes": ["A Bader charge is not an oxidation state: in a salt it's usually smaller, and in an alloy it also counts how the atoms share the space.", "Our own script averages the atoms' charges, and gives any maximum of the density on a bond between two like atoms of a non-metal or metalloid to those atoms.", "Electrons between the atoms, as in an electride, count as an atom's unless the density has a maximum there.", "The values leave out spin–orbit coupling.", "The remaining notes are on the crystal's structure and ground state.", "r²SCAN can give a metal moments that are too large, or that the real one lacks, and can choose the wrong order."], "structure": {"cell": {"a": 14.396, "b": 4.85, "c": 4.704}, "sites": [["Ti", "8g", 0.0985, 0.2036, 0.25], ["Pd", "4c", 0, 0.686, 0.25], ["Au", "8g", 0.1948, 0.7009, 0.25]], "relaxed_in": "r²SCAN", "starting_structure": "a calculated one, made by putting other elements into a structure from the Materials Project or the Crystallography Open Database and relaxing it with the learned potential PET-OMat"}, "values": {"mean_charges_e": {"Ti": 1.39, "Pd": -1.17, "Au": -0.81}, "mean_basin_volumes_Å3": {"Ti": 10.7, "Pd": 20.2, "Au": 20.3}}, "ground_state": {"method": "r²SCAN", "program": "our DFT code", "energy_above_hull_meV_per_atom": 67, "magnetic_order": "antiferromagnetic"}, "run_times": {"this_property": ["Our DFT code, r²SCAN single point with Bader charges (20 atoms, 288 k-points, spin-polarised): 69 s on 16 vCPUs (AMD EPYC)."]}}